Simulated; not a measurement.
{"formula": "Zr3AlN", "space_group": "Cmcm", "property": "a calculation that gave no result", "of": {"calculation": "a search for hops in a learned potential", "settings": {"ion": "N", "by": "vacancy"}}, "method": {"name": "a search for hops in a learned potential, for the crystal as relaxed in r²SCAN", "program": "UPET 0.3.1, and the DFT code"}, "structure": {"cell": {"a": 3.37, "b": 11.54, "c": 8.996}, "sites": [["Zr", "4c", 0, 0.0451, 0.25], ["Zr", "8f", 0, 0.3733, 0.0422], ["Al", "4c", 0, 0.7474, 0.25], ["N", "4a", 0, 0, 0]], "relaxed_in": "r²SCAN", "starting_structure": "a calculated one from the Materials Project"}, "ground_state": {"method": "r²SCAN", "program": "dft", "energy_above_hull_meV_per_atom": 0, "magnetic_order": "none"}, "notes_on_the_results": {"notes": ["No barrier is given for N by vacancies, since the search in the learned potential failed to reach the saddle of a hop that may decide the barrier, and a second search, in PET-OMat, gave no sound path either. So DFT had no sound path to calculate. The search ran in the learned potential PET-MAD, in a supercell of 60 atoms that repeats every 10.1 Å, with the crystal's lattice held. The vacancy and its saddles were then relaxed again in a cell of 300 atoms (18.0 Å), whose energies are given. Energies are counted from the vacancy's lowest form. The lowest hop is one of 3.37 Å along a, with its saddle at 2.74 eV. Of 4 candidate hops, 1 was followed to a saddle. As the potential relaxes them, without DFT, the hops that it followed to a saddle cross the crystal along a at 2.74 eV, which is at best an upper limit. That figure doesn't count as a value. Halfway along, and roughly relaxed by the potential in the smaller cell, one hop whose saddle wasn't reached lies at 2.56 eV. The search broke down there, so that is no result. Its band had its highest image at 2.91 eV when given up, which is no result either. The search was then repeated with PET-OMat as the potential. As the potential relaxes them, without DFT, the hops that it followed to a saddle cross the crystal along a at 2.58 eV, which is at best an upper limit. That figure doesn't count as a value. Halfway along, and roughly relaxed by the potential in the smaller cell, one hop whose saddle wasn't reached lies at 1.35 eV (though its saddle is probably over 2.35). The search broke down there, so that is no result. Its band had its highest image at 3.06 eV when given up, which is no result either. Every barrier, place, length and energy here, but the perfect crystal's, comes from structures that the learned potential relaxed and DFT didn't. Fixed settings of the search for hops, unless a run says otherwise: BFGS relaxes the defect's forms to 0.015 eV/Å or for 150 steps, whichever comes first. Each hop is first relaxed halfway along, in up to 5 of the roomiest ways past the atoms in between. Only hops that may bear on a barrier, and a few more, get a band, by one of those ways. Another way gets one only if its middle lies below that band's top, so a lower way can be missed. A band starts with 5 to 9 images between its ends, and has springs of 1 eV/Å² and the improved tangent. FIRE moves it to 0.3 eV/Å or for 25 steps, and then, with its top image climbing and looser limits for the others, to 0.04 eV/Å or for 80 steps. A band that passes a resting place is split there. A top image that hasn't settled is then moved on its own, by BFGS. A hop is given up if its ends relax to other places, if over 0.12 eV/Å is left on its top image, or if an atom jumps over 2.2 Å between images. In a larger cell BFGS relaxes each form and saddle to 0.01 eV/Å or for 110 steps, with a saddle kept from moving along its band. Any band still running 120 minutes into the search is stopped, and so is any relaxation at 180 minutes. Within one search, any second potential only recalculates the energies, with no atom moved, and its figures aren't given here."]}, "run_times": {"this_calculation": ["The learned potential PET-MAD, relaxations and nudged elastic bands for a vacancy's hops, then single points of the smaller cell in PET-OMat (59 atoms, at least 1 path, minima and saddles relaxed again with 299 atoms): 10 min on 16 vCPUs (AMD EPYC).", "The learned potential PET-OMat, relaxations and nudged elastic bands for a vacancy's hops, then single points of the smaller cell in PET-MAD (59 atoms, at least 2 paths, minima and saddles relaxed again with 299 atoms): 12 min on 16 vCPUs (AMD EPYC).", "Together these used 6.1 vCPU-hours."]}}